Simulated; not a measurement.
{"formula": "Sr4SbSe2", "space_group": "Cmcm", "property": "magnetic ground state among collinear orders", "method": {"name": "r²SCAN+rVV10", "program": "dft", "known_error": "On insulators without a U in our tests, it told rightly whether a magnet has a net moment or is an antiferromagnet in 124 of 135, missed measured ordered moments by 0.4 μB on average, and gave an order to 9 of 22 that really have none. Its competing phases and elements may have used any of our builds. Put on one zero, their energies agreed within 0.13 meV per atom in nine of ten, but about one magnetic run in fifty ended in another state."}, "notes": ["The moments are spins alone, and a site's is that within a sphere whose radius is about 0.4 of its atom's shortest bond.", "A label such as Sr2 counts that element's sites, in the structure's order.", "The values leave out spin–orbit coupling."], "caution": "Some of these results are doubtful; see the notes after them.", "structure": {"cell": {"a": 4.529, "b": 14.444, "c": 14.838}, "sites": [["Sr", "4a", 0, 0, 0], ["Sr", "4c", 0, 0.4448, 0.25], ["Sr", "8f", 0, 0.2706, 0.625], ["Sb", "4c", 0, 0.1118, 0.25], ["Se", "8f", 0, 0.3661, 0.0566]], "relaxed_in": "r²SCAN+rVV10", "starting_structure": "a calculated one from the Alexandria database"}, "values": {"magnetic_order": "antiferromagnetic", "kind_of_order_is_decided_in_this_method": true, "net_moment_μB_per_formula_unit": 0.0, "site_moments_μB": {"Sr2": [0.06, -0.06], "Sr3": [0.04, -0.04], "Se": [0.01, -0.01]}, "list_of_orders": [{"order": "the ground state's order (spins opposed in all of the Sr3–Sr3 pairs at 4.39 Å, all of the Sr2–Sr3 pairs at 4.51 Å and all at 6.11 Å)", "energy_meV_per_magnetic_atom": -6.2}, {"order": "spins opposed in half of the Sr3–Sr3 pairs at 4.39 Å, all of the Sr2–Sr3 pairs at 4.51 Å and half at 6.11 Å", "energy_meV_per_magnetic_atom": -5.3}, {"order": "spins opposed in none of the Sr3–Sr3 pairs at 4.39 Å, all of the Sr2–Sr3 pairs at 4.51 Å and none at 6.11 Å", "energy_meV_per_magnetic_atom": -5.0}, {"order": "parallel spins", "energy_meV_per_magnetic_atom": 0}]}, "ground_state": {"method": "r²SCAN+rVV10", "program": "dft", "energy_above_hull_meV_per_atom": 68}, "notes_on_the_results": {"notes": ["By their coarse meshes of k-points, the list's energies can be several meV off.", "Spins are parallel out to 4.27 Å, and opposed in all of the Sr3–Sr3 pairs at 4.39 Å and in all of the Sr2–Sr3 pairs at 4.51 Å. Each spin is spread over several atoms or lies between them. The spin density's absolute value adds up to 0.89 μB per formula unit, and the moments within atomic spheres, without their signs, to 0.16. The state that counts as parallel spins has a net moment of 1.00 μB per formula unit.", "This is the lowest state found from 21 collinear starts. The list's distances and energies, per magnetic atom, are from rougher runs with fewer k-points, on the structure relaxed from parallel spins. With the full k-points, and relaxed only where that promised a gain, this state lies 6.2 meV per magnetic atom below parallel spins. Relaxing this order promised next to no gain, so its structure is the one to which the parallel start relaxed. Most of the moment lies outside the spheres of the atoms that count as magnetic, so these energies aren't couplings between those atoms' spins. The list leaves out the starts that lost their opposed spins, or that were compared only on other k-points, and some higher states. In the list, the state at 0 is a metal. The atoms that count as magnetic here are 3/4 of the Sr."]}}